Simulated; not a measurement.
{"formula": "YSc3", "space_group": "Imm2", "property": "a calculation that gave no result", "of": {"calculation": "magnetocrystalline anisotropy", "settings": {"functional": "r2SCAN", "self-consistent": false}}, "method": {"name": "magnetocrystalline anisotropy, for the crystal as relaxed in r²SCAN", "program": "dft"}, "notes": ["The remaining notes are on the crystal's structure and ground state.", "r²SCAN can give a metal moments that are too large, or that the real one lacks, and can choose the wrong order."], "caution": "The crystal's structure or ground state is in some doubt; see the notes after the results.", "structure": {"cell": {"a": 3.389, "b": 10.956, "c": 5.839}, "sites": [["Y", "2a", 0, 0, 0], ["Sc", "2b", 0, 0.5, 0.0054], ["Sc", "4d", 0, 0.2454, 0.3394]], "relaxed_in": "r²SCAN", "starting_structure": "a calculated one from the Alexandria database"}, "ground_state": {"method": "r²SCAN", "program": "dft", "energy_above_hull_meV_per_atom": 40, "magnetic_order": "ferromagnetic"}, "notes_on_the_results": {"notes": ["The anisotropy is not settled, since the spins' response to spin–orbit coupling could not be solved.", "The remaining notes are on the crystal's structure and ground state.", "Another structure of this formula, one built by analogy with a form of Lu₃Y, in space group P6_3/mmc, lies 16 meV per atom below the crystal."]}, "run_times": {"this_calculation": ["r²SCAN single point with force-theorem magnetic anisotropy, stopped by an error (4 atoms, 384 k-points, spin-polarised): 15 s on 16 vCPUs (AMD EPYC)."]}}